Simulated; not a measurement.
{"material": "amorphous SiO₂/largely crystalline HfO₂ with an oxide layer of 75% Na and 25% Tb", "family": "dipole layers between amorphous silica and largely crystalline hafnia", "design": {"dopant": "Na", "codopant": "Tb", "share": 25}, "added_cations_1e14_per_cm2": {"Na": 5.44, "Tb": 1.81}, "method": "Learned potentials made this structure. NEP89 quenched the two films, and PET-MAD relaxed them, and then, with every mass set to 25 u, melted the middle of the stack at 5000 K, held it at 3200 K for 4.5 ps, cooled it to 1400 K in 9 ps and then to 100 K, and relaxed it. r²SCAN in our DFT code at 500 eV (PAW, Γ point, dipole correction) then relaxed it for up to 12 steps, towards 0.12 eV/Å. Atoms tagged 0 stayed where the potentials put them, and those tagged 2 moved as one body. The undoped stacks' and crystalline oxides' values were calculated beforehand in our DFT code, with the same PAW files. A threshold shift is the vacuum step of a blank, which is the same stack with a layer of HfO₂, less this stack's. The learned potential is poor for open 4f shells, so it melted Y in place of Tb, and only the DFT relaxation tells the two apart. There Tb is trivalent, with its 4f electrons held in the core, so their levels are left out of the gap.", "check_against_measurements": "This method missed its check: for six elements, differences between mean shifts were 0.32 V off, where 0.25 was allowed and predicting no change gives 0.44. That supports a large change's direction, and not its size. The other quantities are unchecked. No measured shift was compared for Na. No measured shift was compared for Tb.", "limits": "There is no silicon channel, gate metal or fixed charge, and the layer was put at the interface by hand. The potentials have no explicit long-range electrostatics. PET-MAD's energies favour large dipoles more than r²SCAN's do, so it probably exaggerates differences between layers. The slab's free faces can set its gap. The melt's height is fixed by an assumed volume for each oxide, which the added thickness mostly repeats.", "note": "This is one small glass. Its step scatters from glass to glass by 0.6 to 1.2 V, depending on the layer, so only the mean of many is a prediction. A state's shares are as our DFT code divides it among the atoms, and another division would give other shares.", "caution": "Some of these results are doubtful; see the notes after them.", "zero_of_the_shifts": "The blank only adds HfO₂ to HfO₂, which should shift nothing, yet its vacuum step lies 0.26 ± 0.05 V from that of the stack with no layer, for an unknown cause. So the zero of these shifts is unsure by about that much, and those from the blank were mostly more negative than the measured ones.", "threshold_shift_of_all_cells_V": {"mean": -1.317, "standard_error": 0.083, "cells": 126, "mean_from_the_stack_with_no_layer": -1.059}, "r2SCAN": {"vacuum_step_hafnia_less_silica_eV": -0.885, "slab_gap_eV": 4.39, "highest_filled_state_shares": {"O": 0.95, "Si": 0.0, "Hf": 0.04, "Na": 0.0, "Tb": 0.01}, "lowest_empty_state_shares": {"O": 0.44, "Si": 0.02, "Hf": 0.49, "Na": 0.03, "Tb": 0.02}, "threshold_shift_V": -0.976, "largest_force_left_eV_per_angstrom": 0.296, "dopants": {"Na": {"effective_coordination_number": 3.98, "oxygen_bond_angstrom": 2.376, "share_of_its_oxygens_on_Si": 0.75, "share_of_its_oxygens_on_Hf": 0.6}, "Tb": {"effective_coordination_number": 5.51, "oxygen_bond_angstrom": 2.286, "share_of_its_oxygens_on_Si": 0.5, "share_of_its_oxygens_on_Hf": 0.67}}, "Si_O_Si_bridges": 39, "oxygens_on_one_Si": 18, "O_O_bonds": 0}, "structure_from_the_learned_potentials": {"cell_angstrom": [10.5, 10.5, 28.0], "elements": "O O O O Si O Si O O O O O Si O O Si Si Si O Si Si O O O Si O Si O O Si O O O Si O O O O O Si Si O O Si O O O O O Si Si O O O O O O Si Si O Si O O O Si Si O O Si O O Si O Hf Hf O O O O O O O O O O O O Hf O O Hf Hf O O O Hf Hf O O Hf O Hf Hf O Hf Hf Hf Hf O O Hf O Hf O O O O O O O O O O Hf O O O O Hf Hf Hf Hf O O O O Hf O Hf O O Hf O O O O Na Na Tb O O Na Na Tb Na Na O O", "tags": "01001111001000010100011011110001001000001110110010001011111100011010110121211222221112211222122211121112112111222212111121112122211212222221211111111111111111", "positions_angstrom": [[7.958, 3.794, 7.425], [6.283, 8.551, 9.707], [5.118, 6.359, 5.125], [9.864, 5.05, 5.874], [2.923, 9.681, 9.396], [0.779, 2.824, 9.518], [3.494, 6.692, 14.134], [5.52, 5.864, 10.223], [9.252, 0.925, 7.576], [0.346, 1.408, 5.443], [5.726, 7.766, 11.901], [6.62, 9.999, 7.439], [1.799, 3.466, 8.387], [5.679, 4.941, 7.213], [5.818, 0.955, 5.266], [1.689, 4.382, 17.793], [1.825, 1.175, 6.121], [6.44, 7.151, 10.517], [1.164, 7.209, 6.332], [4.845, 2.131, 5.816], [5.746, 4.946, 5.581], [8.024, 6.854, 10.171], [5.859, 2.168, 11.482], [1.703, 10.051, 6.126], [0.746, 1.391, 10.292], [4.184, 9.632, 12.982], [8.916, 7.632, 15.13], [9.289, 6.602, 13.865], [5.318, 7.782, 7.454], [0.31, 5.913, 6.906], [3.46, 8.271, 5.78], [7.097, 5.279, 13.359], [8.858, 8.914, 8.605], [5.643, 9.071, 8.388], [3.322, 8.614, 10.573], [2.117, 8.838, 8.205], [7.311, 4.863, 5.116], [4.976, 3.59, 5.064], [1.847, 2.175, 7.409], [2.095, 8.552, 6.606], [9.342, 7.463, 9.286], [8.798, 9.105, 14.416], [6.498, 3.328, 9.473], [9.296, 1.217, 5.947], [10.066, 7.457, 16.232], [3.136, 3.88, 9.231], [4.357, 10.012, 8.706], [9.771, 6.56, 7.931], [0.061, 7.546, 10.28], [6.4, 3.652, 7.897], [5.002, 7.804, 5.854], [8.697, 2.614, 5.37], [0.472, 5.448, 17.543], [8.28, 0.032, 5.397], [10.069, 0.352, 9.916], [8.477, 2.596, 11.118], [3.222, 7.119, 12.562], [8.855, 0.039, 8.883], [7.109, 2.067, 10.468], [1.804, 2.847, 17.299], [6.719, 10.214, 5.801], [3.318, 1.574, 5.543], [5.481, 2.404, 7.326], [0.413, 1.867, 11.837], [9.51, 2.552, 12.382], [8.514, 4.124, 5.928], [2.127, 0.485, 10.002], [6.064, 8.851, 5.177], [8.668, 5.075, 13.756], [8.647, 4.447, 15.236], [1.253, 4.799, 7.638], [4.157, 8.396, 12.017], [6.357, 2.32, 21.112], [6.291, 7.822, 17.576], [7.822, 2.317, 22.504], [10.367, 7.621, 19.218], [4.846, 7.408, 14.686], [1.104, 5.82, 21.115], [1.105, 9.324, 21.112], [1.107, 2.323, 21.122], [9.08, 9.333, 20.914], [3.868, 7.574, 22.871], [8.166, 4.357, 17.965], [9.6, 9.912, 16.989], [2.484, 4.263, 19.202], [6.674, 4.065, 22.934], [3.832, 9.334, 20.915], [9.042, 2.416, 18.845], [4.853, 9.338, 17.181], [3.867, 4.072, 22.881], [5.244, 7.568, 21.405], [7.827, 5.817, 22.503], [7.381, 7.282, 15.677], [1.43, 7.572, 22.924], [9.083, 2.321, 20.922], [5.238, 0.57, 21.404], [5.97, 0.658, 17.465], [4.412, 1.878, 17.085], [4.967, 0.603, 19.292], [10.488, 0.573, 21.407], [2.692, 7.367, 18.605], [5.927, 5.673, 15.022], [1.509, 7.262, 16.87], [6.68, 7.568, 22.93], [4.066, 5.732, 18.715], [3.455, 9.313, 18.702], [7.827, 9.322, 22.501], [3.58, 2.333, 18.841], [7.974, 7.273, 18.506], [7.183, 2.063, 18.258], [2.577, 5.82, 22.501], [6.354, 9.319, 21.115], [2.575, 2.321, 22.509], [9.114, 4.072, 22.878], [2.21, 7.182, 14.989], [1.423, 0.57, 22.933], [10.024, 0.612, 19.233], [9.488, 2.088, 16.845], [2.459, 0.599, 18.912], [10.251, 3.962, 19.367], [9.114, 0.569, 22.879], [2.813, 5.324, 16.989], [2.026, 9.232, 17.1], [9.077, 9.177, 18.728], [6.671, 0.57, 22.93], [5.422, 6.052, 17.098], [3.865, 0.573, 22.877], [1.426, 4.074, 22.936], [10.492, 7.573, 21.402], [9.25, 0.454, 15.22], [9.34, 5.783, 18.775], [10.491, 4.069, 21.41], [4.977, 3.99, 19.264], [9.081, 5.823, 20.918], [9.119, 7.574, 22.871], [3.834, 5.818, 20.918], [2.576, 9.325, 22.499], [3.832, 2.325, 20.923], [5.239, 4.066, 21.409], [9.617, 4.139, 12.805], [6.356, 5.816, 21.119], [7.66, 3.164, 16.396], [5.138, 7.566, 19.248], [7.154, 1.128, 15.757], [7.512, 0.738, 9.612], [4.025, 5.144, 14.169], [10.413, 7.952, 12.408], [2.04, 6.729, 9.836], [4.717, 4.003, 10.677], [0.676, 0.549, 15.104], [5.975, 3.73, 15.508], [3.628, 3.466, 15.663], [6.299, 8.963, 13.881], [0.954, 0.719, 17.278], [2.72, 9.764, 14.77], [6.419, 2.123, 13.704], [8.845, 1.707, 13.583], [7.206, 9.638, 18.171]]}, "structure_after_r2SCAN": {"cell_angstrom": [10.5, 10.5, 28.0], "elements": "O O O O Si O Si O O O O O Si O O Si Si Si O Si Si O O O Si O Si O O Si O O O Si O O O O O Si Si O O Si O O O O O Si Si O O O O O O Si Si O Si O O O Si Si O O Si O O Si O Hf Hf O O O O O O O O O O O O Hf O O Hf Hf O O O Hf Hf O O Hf O Hf Hf O Hf Hf Hf Hf O O Hf O Hf O O O O O O O O O O Hf O O O O Hf Hf Hf Hf O O O O Hf O Hf O O Hf O O O O Na Na Tb O O Na Na Tb Na Na O O", "tags": "01001111001000010100011011110001001000001110110010001011111100011010110121211222221112211222122211121112112111222212111121112122211212222221211111111111111111", "positions_angstrom": [[7.958, 3.794, 7.425], [6.293, 8.494, 9.685], [5.118, 6.359, 5.125], [9.864, 5.05, 5.874], [2.943, 9.629, 9.394], [0.78, 2.765, 9.511], [3.465, 5.896, 13.632], [5.615, 5.778, 10.114], [9.252, 0.925, 7.576], [0.346, 1.408, 5.443], [5.808, 7.621, 11.857], [6.62, 9.999, 7.439], [1.799, 3.466, 8.387], [5.679, 4.941, 7.213], [5.818, 0.955, 5.266], [1.638, 3.341, 17.274], [1.825, 1.175, 6.121], [6.497, 7.065, 10.441], [1.164, 7.209, 6.332], [4.845, 2.131, 5.816], [5.746, 4.946, 5.581], [8.124, 6.884, 10.216], [5.794, 1.974, 11.376], [1.703, 10.051, 6.126], [0.777, 1.301, 10.227], [4.248, 9.268, 13.091], [8.81, 6.915, 14.889], [9.182, 5.894, 13.65], [5.318, 7.782, 7.454], [0.31, 5.913, 6.906], [3.46, 8.271, 5.78], [6.996, 4.642, 12.869], [8.858, 8.914, 8.605], [5.643, 9.071, 8.388], [3.395, 8.583, 10.568], [2.117, 8.838, 8.205], [7.311, 4.863, 5.116], [4.976, 3.59, 5.064], [1.847, 2.175, 7.409], [2.095, 8.552, 6.606], [9.404, 7.487, 9.251], [8.7, 8.32, 14.059], [6.518, 3.296, 9.47], [9.296, 1.217, 5.947], [9.929, 6.626, 16.021], [3.101, 3.891, 9.286], [4.357, 10.012, 8.706], [9.771, 6.56, 7.931], [0.15, 7.551, 10.208], [6.4, 3.652, 7.897], [5.002, 7.804, 5.854], [8.697, 2.614, 5.37], [0.406, 4.397, 17.024], [8.28, 0.032, 5.397], [10.085, 0.29, 9.85], [8.475, 2.412, 11.053], [3.306, 6.805, 12.261], [8.843, 0.023, 8.857], [7.063, 1.986, 10.398], [1.728, 1.805, 16.796], [6.719, 10.214, 5.801], [3.318, 1.574, 5.543], [5.481, 2.404, 7.326], [0.459, 1.598, 11.804], [9.458, 2.038, 12.294], [8.514, 4.124, 5.928], [2.161, 0.429, 9.976], [6.064, 8.851, 5.177], [8.464, 4.443, 13.545], [7.983, 3.941, 15.031], [1.253, 4.799, 7.638], [4.227, 8.172, 11.951], [6.301, 1.246, 20.649], [6.248, 6.799, 17.229], [7.765, 1.244, 22.042], [10.343, 6.554, 18.762], [4.765, 6.402, 14.446], [1.048, 4.746, 20.653], [1.048, 8.251, 20.649], [1.05, 1.249, 20.659], [9.023, 8.259, 20.452], [3.812, 6.5, 22.408], [8.051, 3.308, 17.6], [9.446, 9.065, 16.549], [2.414, 3.223, 18.697], [6.618, 2.992, 22.471], [3.775, 8.26, 20.453], [8.917, 1.41, 18.386], [4.79, 8.287, 16.765], [3.81, 2.998, 22.419], [5.188, 6.494, 20.943], [7.77, 4.743, 22.041], [7.269, 6.578, 15.372], [1.373, 6.499, 22.461], [9.026, 1.247, 20.46], [5.182, -0.504, 20.941], [5.876, -0.41, 17.039], [4.335, 0.834, 16.638], [4.894, -0.461, 18.844], [10.432, -0.501, 20.944], [2.63, 6.303, 18.107], [5.886, 4.685, 14.643], [1.447, 6.233, 16.426], [6.623, 6.494, 22.467], [4.019, 4.663, 18.253], [3.383, 8.264, 18.266], [7.77, 8.248, 22.038], [3.501, 1.291, 18.387], [7.915, 6.234, 18.156], [7.039, 1.071, 17.789], [2.52, 4.746, 22.038], [6.297, 8.246, 20.653], [2.519, 1.248, 22.047], [9.058, 2.998, 22.415], [2.129, 6.154, 14.519], [1.366, -0.504, 22.47], [9.961, -0.41, 18.771], [9.281, 1.237, 16.325], [2.397, -0.453, 18.488], [10.19, 2.905, 18.891], [9.057, -0.504, 22.416], [2.783, 4.265, 16.48], [1.934, 8.204, 16.653], [9.053, 8.129, 18.246], [6.615, -0.504, 22.467], [5.452, 4.979, 16.707], [3.808, -0.501, 22.415], [1.369, 3.0, 22.473], [10.435, 6.499, 20.94], [9.152, -0.325, 14.807], [9.283, 4.735, 18.32], [10.434, 2.996, 20.947], [4.909, 2.918, 18.792], [9.025, 4.749, 20.456], [9.062, 6.5, 22.409], [3.777, 4.744, 20.455], [2.519, 8.251, 22.037], [3.775, 1.251, 20.461], [5.182, 2.993, 20.946], [9.621, 3.485, 13.009], [6.299, 4.742, 20.656], [7.368, 2.189, 15.994], [5.025, 6.501, 18.826], [6.966, 0.136, 15.321], [7.478, 0.65, 9.557], [3.987, 4.391, 13.197], [9.66, 7.496, 12.127], [2.111, 6.572, 9.983], [4.714, 3.975, 10.891], [0.575, -0.342, 14.666], [5.692, 2.724, 14.951], [3.418, 2.386, 15.071], [6.15, 8.216, 14.075], [0.881, -0.304, 16.856], [2.404, 8.833, 14.346], [5.75, 0.745, 13.326], [8.717, 1.002, 13.285], [7.158, 8.612, 17.786]]}, "notes_on_the_results": {"known_limit": "Where our DFT code holds a lanthanide's 4f shell in the core, it uses pslibrary's PAW files with an added f projector. That projector was set by agreement with VASP, so a repeat in VASP isn't wholly independent. "}, "run_times": ["melt and quench of 2 cells with the learned potential PET-MAD, 64 runs (158 atoms): 2,491 to 6,196 s each on 4 vCPUs (AMD EPYC, Intel Xeon).", "r²SCAN relaxation in our DFT code, 127 runs (158 atoms): 100 to 1,220 s each on 16 vCPUs (AMD EPYC, Intel Xeon).", "HSE06 single point in our DFT code, 4 runs (158 atoms): 748 to 918 s each on 16 vCPUs (Intel Xeon)."]}